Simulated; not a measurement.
{"formula": "IrSbSe", "space_group": "Pca2_1", "property": "electric field gradients and quadrupole couplings", "method": {"name": "r²SCAN", "program": "dft", "known_error": "These runs use's own PAW data, which differ from the ground state's."}, "notes": ["The gradients are for atoms at rest. Vzz is the tensor's principal value of largest size. A coupling is the size of eQVzz/h, for the isotope's tabulated quadrupole moment Q (Stone, IAEA, INDC(NDS)-0833, 2021).", "Spin–orbit coupling is left out, which can move the gradients at and beside Ir and Sb. In our tests it moved some heavy elements' by next to nothing, and Bi's in Bi₂Se₃ by over half."], "caution": "The crystal's structure or ground state is in some doubt; see the notes after the results.", "values": {"sites": {"Ir": {"Vzz_1e21_V_per_m2": -6.95, "asymmetry": 0.18, "Vzz_axis": "at 54° to its shortest bond (to Se)", "isotope": "191Ir", "quadrupole_coupling_size_MHz": 137, "highest_NQR_line_MHz": 69.0}, "Sb": {"Vzz_1e21_V_per_m2": 39.8, "asymmetry": 0.04, "isotope": "121Sb", "quadrupole_coupling_size_MHz": 522, "highest_NQR_line_MHz": 157}, "Se": {"Vzz_1e21_V_per_m2": 4.66, "asymmetry": 0.36}}}, "structure": {"cell": {"a": 6.232, "b": 6.229, "c": 6.227}, "sites": [["Ir", "4a", 0.0024, 0.2448, 0], ["Sb", "4a", 0.1227, 0.6282, 0.1224], ["Se", "4a", 0.1212, 0.1269, 0.3791]], "relaxed_in": "r²SCAN", "starting_structure": "a calculated one from the Alexandria database"}, "ground_state": {"method": "r²SCAN", "program": "dft", "energy_above_hull_meV_per_atom": 0, "magnetic_order": "none"}, "notes_on_the_results": {"notes": ["By Löwdin's projections in the DFT code, Ir's d orbitals hold 8.11 electrons, and dxy + dx²−y² − (dxz + dyz)/2 − dz² is −0.15, with z along the axis of Vzz. These counts move charge from anions to cations, so they compare only between sites with like neighbours, and to about 0.03 electron. A positive imbalance makes Vzz more positive, but uneven p orbitals, which aren't counted, often outweigh it.", "The gradient at Ir is less sure than the known error says.", "The remaining notes are on the crystal's structure and ground state.", "Without spin–orbit coupling, a narrow gap in r²SCAN of a compound of Sb, Te, Hg or Tl can be too wide as well as too narrow."]}, "run_times": {"this_property": ["r²SCAN single point with electric field gradients (12 atoms, 150 k-points): 31 s on 4 vCPUs (Intel Xeon).", "r²SCAN single point (12 atoms, 150 k-points): 38 s on 4 vCPUs (AMD EPYC).", "Together these used 4.6 vCPU-minutes."]}}